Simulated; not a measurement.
{"formula": "ZnSe", "space_group": "P6_3mc", "property": "infrared spectrum", "method": {"name": "r²SCAN, from the harmonic vibrations at Γ and the Born charges", "program": "dft", "known_error": "In our tests of r²SCAN on 200 measured infrared and Raman lines of 41 crystals, half of the frequencies were within 1.6% and nine in ten within 7%, soft ones worst, but no intensity was compared with a measurement."}, "notes": ["By symmetry, the optical modes are 6E2, seen in Raman spectra alone; 5A1 + 5E1, seen in both Raman and infrared spectra; and 6B1, seen in neither.", "Only a few kinds of bond are examined in naming a mode's motion, so it may also stretch others.", "The lines are at their harmonic, transverse frequencies. Stability away from Γ wasn't calculated. Intensities are areas, averaged over directions and for a mole of the formula as it's written. A relative one has the largest as 100, and is null where symmetry forbids the line. Brackets give the direction of the field that is absorbed. Only the main shares of the kinetic energy are given.", "The remaining notes are on the crystal's structure and ground state.", "A crystal with this formula and space group has been made, but this one began from another, predicted structure, and needn't have the same arrangement of atoms.", "The gap in r²SCAN is typically 20 to 30% too narrow, by our tests."], "structure": {"cell": {"a": 4.005, "c": 19.65}, "sites": [["Zn", "2a", 0, 0, 0], ["Zn", "2b", "1/3", "2/3", 0.1669], ["Zn", "2b", "1/3", "2/3", 0.8333], ["Se", "2a", 0, 0, 0.1251], ["Se", "2b", "1/3", "2/3", 0.2917], ["Se", "2b", "1/3", "2/3", 0.9581]], "relaxed_in": "r²SCAN", "starting_structure": "a calculated one from the Alexandria database"}, "values": {"infrared_active_lines": 10, "strongest_line_cm-1": 205, "its_intensity_km_per_mol": 215, "total_intensity_km_per_mol": 342, "highest_polar_longitudinal_frequency_cm-1": 249, "lines": [{"frequency_cm-1": 33, "symmetry": "E2", "relative_intensity": null, "raman_active": true, "kinetic_energy": "Se 53%, Zn 47%"}, {"frequency_cm-1": 34, "symmetry": "E2", "relative_intensity": null, "raman_active": true, "kinetic_energy": "Se 53%, Zn 47%"}, {"frequency_cm-1": 51, "symmetry": "E1 (⊥ c)", "relative_intensity": 0, "raman_active": true, "kinetic_energy": "Zn 51%, Se 49%"}, {"frequency_cm-1": 51, "symmetry": "E1 (⊥ c)", "relative_intensity": 0, "raman_active": true, "kinetic_energy": "Zn 51%, Se 49%"}, {"frequency_cm-1": 55, "symmetry": "E2", "relative_intensity": null, "raman_active": true, "kinetic_energy": "Zn 52%, Se 48%"}, {"frequency_cm-1": 79, "symmetry": "B1", "relative_intensity": null, "raman_active": false, "kinetic_energy": "Se 53%, Zn 47%"}, {"frequency_cm-1": 79, "symmetry": "B1", "relative_intensity": null, "raman_active": false, "kinetic_energy": "Se 53%, Zn 47%"}, {"frequency_cm-1": 142, "symmetry": "A1 (∥ c)", "relative_intensity": 0, "raman_active": true, "kinetic_energy": "Zn 53%, Se 47%"}, {"frequency_cm-1": 143, "symmetry": "A1 (∥ c)", "relative_intensity": 0, "raman_active": true, "kinetic_energy": "Zn 53%, Se 47%"}, {"frequency_cm-1": 173, "symmetry": "B1", "relative_intensity": null, "raman_active": false, "kinetic_energy": "Zn 64%, Se 36%"}, {"frequency_cm-1": 203, "symmetry": "E2", "relative_intensity": null, "raman_active": true, "kinetic_energy": "Zn 52%, Se 48%", "motion": "stretches Zn–Se"}, {"frequency_cm-1": 203, "symmetry": "E1 (⊥ c)", "relative_intensity": 5, "raman_active": true, "kinetic_energy": "Se 50%, Zn 50%", "motion": "stretches Zn–Se"}, {"frequency_cm-1": 204, "symmetry": "A1 (∥ c)", "relative_intensity": 54, "raman_active": true, "kinetic_energy": "Zn 55%, Se 45%", "motion": "stretches Zn–Se"}, {"frequency_cm-1": 205, "symmetry": "E2", "relative_intensity": null, "raman_active": true, "kinetic_energy": "Zn 52%, Se 48%", "motion": "stretches Zn–Se"}, {"frequency_cm-1": 205, "symmetry": "E1 (⊥ c)", "relative_intensity": 100, "raman_active": true, "kinetic_energy": "Zn 54%, Se 46%", "motion": "stretches Zn–Se"}, {"frequency_cm-1": 206, "symmetry": "E1 (⊥ c)", "relative_intensity": 0, "raman_active": true, "kinetic_energy": "Se 51%, Zn 49%", "motion": "stretches Zn–Se"}, {"frequency_cm-1": 206, "symmetry": "E2", "relative_intensity": null, "raman_active": true, "kinetic_energy": "Se 51%, Zn 49%", "motion": "stretches Zn–Se"}, {"frequency_cm-1": 213, "symmetry": "B1", "relative_intensity": null, "raman_active": false, "kinetic_energy": "Se 64%, Zn 36%", "motion": "stretches Zn–Se"}, {"frequency_cm-1": 227, "symmetry": "A1 (∥ c)", "relative_intensity": 0, "raman_active": true, "kinetic_energy": "Se 53%, Zn 47%", "motion": "stretches Zn–Se"}, {"frequency_cm-1": 228, "symmetry": "A1 (∥ c)", "relative_intensity": 0, "raman_active": true, "kinetic_energy": "Se 53%, Zn 47%", "motion": "stretches Zn–Se"}, {"frequency_cm-1": 243, "symmetry": "B1", "relative_intensity": null, "raman_active": false, "kinetic_energy": "Zn 53%, Se 47%", "motion": "stretches Zn–Se"}, {"frequency_cm-1": 243, "symmetry": "B1", "relative_intensity": null, "raman_active": false, "kinetic_energy": "Zn 53%, Se 47%", "motion": "stretches Zn–Se"}]}, "measured": ["Measured on ZnSe (zincblende, F-43m): zone-centre LO phonon 250 cm⁻¹ (298 K).", "Measured on ZnSe (F-43m): zone-centre LO phonon 253 cm⁻¹ (Raman scattering).", "Measured on ZnSe (F-43m): zone-centre LO phonon 258 cm⁻¹."], "ground_state": {"method": "r²SCAN", "program": "dft", "energy_above_hull_meV_per_atom": 0, "magnetic_order": "none"}, "notes_on_the_results": {"notes": ["The Born charges, as means over directions and each element's atoms, are 2.05 for Zn and −2.05 for Se."]}, "run_times": {"this_property": ["r²SCAN DFPT Γ-point phonons, permittivity and Born charges with their ground state (12 atoms, 98 k-points, 200-point k-mesh for the density and further k-points of its own for the field's response): 82 s on 16 vCPUs (AMD EPYC)."]}}